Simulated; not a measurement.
{"formula": "CaV0.25Zr0.75O3", "space_group": "Pnma", "property": "random alloy", "of": {"alloy": "CaV1-xZrxO3", "x": 0.75}, "method": {"name": "r²SCAN+U (U = 1 eV on V) on a special quasirandom cell of 80 atoms, at 0 K and without the entropy of mixing; the gap is HSE06's without spin–orbit coupling, from that cell's highest filled level to its lowest empty one", "program": "The DFT code, and icet 4.0 for the arrangement", "known_error": "In our tests on seven magnetic oxides of Ti or V, HSE06's gap was 0.9 to 2.2 eV wider than the measured one."}, "notes": ["The gap is that of one small arrangement, whose outermost levels may lie on a few atoms, so it can differ in a larger cell.", "In our tests two codes' mixing energies differed by up to 1.3 meV per atom, which here would be 0.03 eV in the interaction parameter.", "HSE06 can hold up the moments of an open d shell, and open a false gap in a compound that is really a metal, or make a real gap far too wide.", "r²SCAN+U can choose the wrong magnetic order for an end member, or give one to a crystal that really has none.", "The cell holds only 4 V atoms, so it is a rough stand-in for a random alloy.", "The distances are means over each shared site's 6 nearest atoms."], "caution": "Some of these results are doubtful; see the notes after them.", "values": {"band_gap_eV": 2.78, "mixing_energy_meV_per_atom": 19.3, "interaction_parameter_eV_per_shared_site": 0.516, "formation_energy_eV_per_atom": -3.479, "net_spin_moment_μB_per_atom": 0.0, "mean_sizes_of_spin_moments_in_atomic_spheres_μB": {"V": 0.78}, "density_g_per_cm3": 4.53, "volume_Å3_per_atom": 12.41, "volume_above_vegards_law_percent": 0.6, "mean_nearest_neighbour_distances_Å": {"V–O": 1.98, "Zr–O": 2.09}}, "structure": {"cell": {"a": 5.674, "b": 7.925, "c": 5.52}, "sites": [["Ca", "4c", 0.0496, 0.25, 0.4893], [{"V": 0.25, "Zr": 0.75}, "4a", 0, 0, 0], ["O", "4c", 0.4635, 0.25, 0.5984], ["O", "8d", 0.2041, 0.5517, 0.6958]], "relaxed_in": "r²SCAN+U", "starting_structure": "one between the relaxed CaVO3 and CaZrO3, both begun in the structure of CaVO3, which is a calculated one from the Materials Project"}, "ground_state": {"method": "r²SCAN+U", "program": "dft", "energy_above_hull_meV_per_atom": 19}, "notes_on_the_results": {"notes": ["The cell's spins were started in the antiferromagnetic order that was found for CaVO3, with its ions' orbitals filled as in the end members. No other start was tried, so a lower state may exist, and a real alloy's spins may be disordered. The mixing energy is taken from each end member's own lowest state, which for CaZrO3 has no moments.", "A U can give moments to a compound with one d electron that really has none, as it does the metal SrVO₃, and VO₂, whose ions really pair. An end member here has similarly small moments, so the alloy's values may share that doubt.", "The structure is the supercell's average, in CaVO3's symmetry, and the atoms lie up to 0.22 Å from its sites. A learned potential took the relaxation's first steps, and DFT finished it.", "The formation energy is relative to fcc Ca, V's fitted energy, ω-Zr (not its usual form) and O₂'s fitted energy."]}, "run_times": {"this_property": ["r²SCAN+U single point, 5 runs (20 atoms): from 13 s (150 k-points, light settings) to 21 s (36 k-points, spin-polarised) on 4 vCPUs (AMD EPYC), summing to 77 s.", "r²SCAN+U single point, 22 runs (spin-polarised): from 10 s (20 atoms, 192 k-points, light settings) to 60 s (40 atoms, 96 k-points, light settings) on 16 vCPUs, summing to 9.4 min.", "r²SCAN+U search for the lowest filling of the orbitals, 2 runs (20 atoms, 18 k-points, spin-polarised, light settings): 15 s to 5.1 min each on 4 vCPUs (AMD EPYC).", "r²SCAN+U relaxation, 2 runs (20 atoms, spin-polarised): 18 s (96 k-points, 10 steps) and 42 s (200 k-points, 8 steps) on 16 vCPUs (AMD EPYC).", "r²SCAN+U single point with band energies, 3 runs (20 atoms, 200 k-points, spin-polarised): from 16 s (bands at 10 k-points) to 32 s (bands at 181 k-points) on 16 vCPUs (AMD EPYC), summing to 73 s.", "The learned potential PET-MAD, first guess at the structure, which DFT may not use (20 atoms): 12 s on 4 vCPUs (AMD EPYC).", "r²SCAN single point, 3 runs (20 atoms): from 14 s (36 k-points, spin-polarised) to 17 s (150 k-points) on 4 vCPUs (AMD EPYC), summing to 46 s.", "r²SCAN relaxation, 2 runs (20 atoms): 14 s (36 k-points, 4 steps) and 16 s (24 k-points, 6 steps) on 4 vCPUs (AMD EPYC).", "r²SCAN single point with band energies, 2 runs (20 atoms, 150 k-points): 9 s (bands at 15 k-points) and 12 s (bands at 72 k-points) on 16 vCPUs (AMD EPYC).", "The learned potential PET-OMat, relaxations of the shaken end members, with the choice of their supercell (80 atoms): 44 s on 4 vCPUs (AMD EPYC).", "icet and the learned potential PET-OMat, search for a special quasirandom structure, and its relaxation to start DFT from (80 atoms): 50 s on 4 vCPUs (AMD EPYC).", "r²SCAN+U relaxation (80 atoms, 3×3×3 k-mesh, spin-polarised, 8 steps): 8.0 min on 16 vCPUs (AMD EPYC).", "r²SCAN+U single point (80 atoms, 48 k-points, spin-polarised): 5.0 min on 16 vCPUs (AMD EPYC).", "r²SCAN+U single point with band energies, 2 runs (80 atoms, 48 k-points, spin-polarised): 9.8 min (bands at 51 k-points) and 11 min (bands at 80 k-points) on 16 vCPUs (AMD EPYC).", "HSE06 single point with band energies (80 atoms, 8 k-points, bands at 2 k-points, spin-polarised): 4.7 min on 32 vCPUs (AMD EPYC).", "Together these used 15 vCPU-hours.", "Its runs, timed or not, include those on its pure end members."]}}